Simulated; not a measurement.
{"series": "Responses to fields and strains: Hf0.5Zr0.5O2 with n Al on cation sites and n F on anion sites, in a cell of 32 formula units, stress-free", "what_changes": "the number n", "about": "These values are gathered from the members' own records, and the series may have further members that aren't given here. A pair of members is compared in the methods that have both. The methods disagree on it if two put it in opposite orders, each by more than any stated margin, and it's otherwise too close to tell if one is within that margin. Signs are counted likewise. A percentage is null where the mean size is within the margin. Agreement between methods doesn't show that they're right.", "quantities": [{"quantity": "the polar phase's mean static permittivity", "methods_and_checks": ["DFT, for one domain at 0 K, from structures that the learned potential PET-MAD proposed. Each functional has its own relaxations. Against measurements, the static permittivity of stress-free cells in r²SCAN+rVV10 had errors of −31 to +145% (8 values) in HfO2 and its alloys and −11 to +27% (6 values) in ZrO2 and its alloys."], "members": [{"member": "n = 0 (Hf16Zr16O64)", "r²SCAN+rVV10": 22.9, "r²SCAN": 23.6, "PBEsol": 24.2, "LDA": 22.7, "HSE06": 22.7}, {"member": "n = 1 (Zr16Hf15AlO63F)", "r²SCAN+rVV10": 22.8, "r²SCAN": 23.5, "PBEsol": 24.1, "LDA": 22.6, "HSE06": 22.7}, {"member": "n = 2 (Hf15Zr15Al2O62F2)", "r²SCAN+rVV10": 22.6, "r²SCAN": 23.5, "PBEsol": 23.9, "LDA": 22.4, "HSE06": 22.8}, {"member": "n = 4 (Hf14Zr14Al4O60F4)", "note": "Its own record lists a doubt. Of two searches for the stress-free polar phase, before any neutral vacancy was added, the less distorted cell was kept, which lay 17% of the way to another phase or variant. The other, at 40%, was 10 meV per formula unit lower in r²SCAN+rVV10.", "r²SCAN+rVV10": 24.3, "r²SCAN": 25.7, "PBEsol": 25.5, "LDA": 23.9, "HSE06": 25.3}], "agreement": {"margin": 0.2, "all methods": {"on_each_member's_sign": {"agree": 4, "disagree": 0}, "on_each_pair's_order": {"agree": 3, "disagree": 0, "too_close_to_tell": 3}}, "r²SCAN against r²SCAN+rVV10": {"on_each_member's_sign": {"agree": 4, "disagree": 0}, "on_each_pair's_order": {"agree": 3, "disagree": 0, "too_close_to_tell": 3}, "mean_difference": 0.925, "mean_absolute_difference_as_percent_of_the_mean_size": 4.0, "mean_absolute_difference_in_changes_between_members_as_percent_of_their_mean_size": 44.2}, "PBEsol against r²SCAN+rVV10": {"on_each_member's_sign": {"agree": 4, "disagree": 0}, "on_each_pair's_order": {"agree": 4, "disagree": 0, "too_close_to_tell": 2}, "mean_difference": 1.27, "mean_absolute_difference_as_percent_of_the_mean_size": 5.5, "mean_absolute_difference_in_changes_between_members_as_percent_of_their_mean_size": 5.8}, "LDA against r²SCAN+rVV10": {"on_each_member's_sign": {"agree": 4, "disagree": 0}, "on_each_pair's_order": {"agree": 4, "disagree": 0, "too_close_to_tell": 2}, "mean_difference": -0.25, "mean_absolute_difference_as_percent_of_the_mean_size": 1.1, "mean_absolute_difference_in_changes_between_members_as_percent_of_their_mean_size": 11.5}, "HSE06 against r²SCAN+rVV10": {"on_each_member's_sign": {"agree": 4, "disagree": 0}, "on_each_pair's_order": {"agree": 3, "disagree": 0, "too_close_to_tell": 3}, "mean_difference": 0.225, "mean_absolute_difference_as_percent_of_the_mean_size": 1.6, "mean_absolute_difference_in_changes_between_members_as_percent_of_their_mean_size": 75.0}}}, {"quantity": "the polar phase's e33, in C/m²", "methods_and_checks": ["DFT, for one domain at 0 K, from structures that the learned potential PET-MAD proposed. Each functional has its own relaxations. Signs are for an axis along the polarisation, as counted from the fluorite structure. This quantity wasn't checked against measurements in HfO2 or ZrO2."], "members": [{"member": "n = 0 (Hf16Zr16O64)", "r²SCAN+rVV10": -1.52, "r²SCAN": -1.37, "PBEsol": -1.44, "LDA": -1.61, "HSE06": -1.35}, {"member": "n = 1 (Zr16Hf15AlO63F)", "r²SCAN+rVV10": -1.52, "r²SCAN": -1.39, "PBEsol": -1.45, "LDA": -1.62, "HSE06": -1.37}, {"member": "n = 2 (Hf15Zr15Al2O62F2)", "r²SCAN+rVV10": -1.52, "r²SCAN": -1.44, "PBEsol": -1.43, "LDA": -1.58, "HSE06": -1.44}, {"member": "n = 4 (Hf14Zr14Al4O60F4)", "note": "Its own record lists a doubt. Of two searches for the stress-free polar phase, before any neutral vacancy was added, the less distorted cell was kept, which lay 17% of the way to another phase or variant. The other, at 40%, was 10 meV per formula unit lower in r²SCAN+rVV10.", "r²SCAN+rVV10": -1.72, "r²SCAN": -1.94, "PBEsol": -1.61, "LDA": -1.63, "HSE06": -2.22}], "agreement": {"margin": 0.015, "all methods": {"on_each_member's_sign": {"agree": 4, "disagree": 0}, "on_each_pair's_order": {"agree": 2, "disagree": 2, "too_close_to_tell": 2}}, "r²SCAN against r²SCAN+rVV10": {"on_each_member's_sign": {"agree": 4, "disagree": 0}, "on_each_pair's_order": {"agree": 3, "disagree": 0, "too_close_to_tell": 3}, "mean_difference": 0.035, "mean_absolute_difference_as_percent_of_the_mean_size": 9.2, "mean_absolute_difference_in_changes_between_members_as_percent_of_their_mean_size": 193.3}, "PBEsol against r²SCAN+rVV10": {"on_each_member's_sign": {"agree": 4, "disagree": 0}, "on_each_pair's_order": {"agree": 3, "disagree": 0, "too_close_to_tell": 3}, "mean_difference": 0.0875, "mean_absolute_difference_as_percent_of_the_mean_size": 5.6, "mean_absolute_difference_in_changes_between_members_as_percent_of_their_mean_size": 21.7}, "LDA against r²SCAN+rVV10": {"on_each_member's_sign": {"agree": 4, "disagree": 0}, "on_each_pair's_order": {"agree": 2, "disagree": 0, "too_close_to_tell": 4}, "mean_difference": -0.04, "mean_absolute_difference_as_percent_of_the_mean_size": 5.4, "mean_absolute_difference_in_changes_between_members_as_percent_of_their_mean_size": 100.0}, "HSE06 against r²SCAN+rVV10": {"on_each_member's_sign": {"agree": 4, "disagree": 0}, "on_each_pair's_order": {"agree": 3, "disagree": 0, "too_close_to_tell": 3}, "mean_difference": -0.025, "mean_absolute_difference_as_percent_of_the_mean_size": 14.3, "mean_absolute_difference_in_changes_between_members_as_percent_of_their_mean_size": 346.7}}}, {"quantity": "the polar phase's d33 with its plane clamped, in pm/V", "methods_and_checks": ["DFT, for one domain at 0 K, from structures that the learned potential PET-MAD proposed. Each functional has its own relaxations. Signs are for an axis along the polarisation, as counted from the fluorite structure. This quantity wasn't checked against measurements in HfO2 or ZrO2."], "members": [{"member": "n = 0 (Hf16Zr16O64)", "r²SCAN+rVV10": -3.88, "r²SCAN": -3.48, "PBEsol": -3.82, "LDA": -4.16, "HSE06": -3.32}, {"member": "n = 1 (Zr16Hf15AlO63F)", "r²SCAN+rVV10": -3.91, "r²SCAN": -3.56, "PBEsol": -3.86, "LDA": -4.18, "HSE06": -3.42}, {"member": "n = 2 (Hf15Zr15Al2O62F2)", "r²SCAN+rVV10": -3.9, "r²SCAN": -3.7, "PBEsol": -3.85, "LDA": -4.07, "HSE06": -3.65}, {"member": "n = 4 (Hf14Zr14Al4O60F4)", "note": "Its own record lists a doubt. Of two searches for the stress-free polar phase, before any neutral vacancy was added, the less distorted cell was kept, which lay 17% of the way to another phase or variant. The other, at 40%, was 10 meV per formula unit lower in r²SCAN+rVV10. The polar phase's softest strain has a modulus of 49 GPa in r²SCAN+rVV10, 37 GPa in r²SCAN, 46 GPa in PBEsol, 54 GPa in LDA and 28 GPa in HSE06, so the constants d that involve it are uncertain.", "r²SCAN+rVV10": -4.55, "r²SCAN": -5.27, "PBEsol": -4.43, "LDA": -4.29, "HSE06": -6.27}], "agreement": {"margin": 0.05, "all methods": {"on_each_member's_sign": {"agree": 4, "disagree": 0}, "on_each_pair's_order": {"agree": 3, "disagree": 2, "too_close_to_tell": 1}}, "r²SCAN against r²SCAN+rVV10": {"on_each_member's_sign": {"agree": 4, "disagree": 0}, "on_each_pair's_order": {"agree": 3, "disagree": 0, "too_close_to_tell": 3}, "mean_difference": 0.0575, "mean_absolute_difference_as_percent_of_the_mean_size": 10.3, "mean_absolute_difference_in_changes_between_members_as_percent_of_their_mean_size": 173.8}, "PBEsol against r²SCAN+rVV10": {"on_each_member's_sign": {"agree": 4, "disagree": 0}, "on_each_pair's_order": {"agree": 3, "disagree": 0, "too_close_to_tell": 3}, "mean_difference": 0.07, "mean_absolute_difference_as_percent_of_the_mean_size": 1.7, "mean_absolute_difference_in_changes_between_members_as_percent_of_their_mean_size": 10.9}, "LDA against r²SCAN+rVV10": {"on_each_member's_sign": {"agree": 4, "disagree": 0}, "on_each_pair's_order": {"agree": 3, "disagree": 0, "too_close_to_tell": 3}, "mean_difference": -0.115, "mean_absolute_difference_as_percent_of_the_mean_size": 6.0, "mean_absolute_difference_in_changes_between_members_as_percent_of_their_mean_size": 85.1}, "HSE06 against r²SCAN+rVV10": {"on_each_member's_sign": {"agree": 4, "disagree": 0}, "on_each_pair's_order": {"agree": 3, "disagree": 0, "too_close_to_tell": 3}, "mean_difference": -0.105, "mean_absolute_difference_as_percent_of_the_mean_size": 18.6, "mean_absolute_difference_in_changes_between_members_as_percent_of_their_mean_size": 350.5}}}, {"quantity": "the tetragonal phase's mean static permittivity", "methods_and_checks": ["DFT, for one domain at 0 K, from structures that the learned potential PET-MAD proposed. Each functional has its own relaxations. Against measurements, the static permittivity of stress-free cells in r²SCAN+rVV10 had errors of −31 to +145% (8 values) in HfO2 and its alloys and −11 to +27% (6 values) in ZrO2 and its alloys."], "members": [{"member": "n = 0 (Hf16Zr16O64)", "r²SCAN+rVV10": 60.2, "r²SCAN": 77.3, "PBEsol": 63.4, "LDA": 46.2, "HSE06": 62.9}, {"member": "n = 1 (Zr16Hf15AlO63F)", "note": "In r²SCAN and HSE06 the tetragonal cell has distorted with the cell's own period, and only 45 to 55% of the Hf and Zr that could have eight bonds keep them. That can halve its permittivity. The other methods are in a less distorted form.", "r²SCAN+rVV10": 57.0, "r²SCAN": 34.3, "PBEsol": 59.1, "LDA": 41.8, "HSE06": 29.3}, {"member": "n = 2 (Hf15Zr15Al2O62F2)", "note": "In r²SCAN and HSE06 the tetragonal cell has distorted with the cell's own period, and only 47 to 73% of the Hf and Zr that could have eight bonds keep them. That can halve its permittivity.", "r²SCAN+rVV10": 45.0, "r²SCAN": 30.3, "PBEsol": 48.2, "LDA": 39.1, "HSE06": 43.8}, {"member": "n = 4 (Hf14Zr14Al4O60F4)", "note": "In every method the tetragonal cell has distorted with the cell's own period, and only 29 to 54% of the Hf and Zr that could have eight bonds keep them. That can halve its permittivity.", "r²SCAN+rVV10": 35.0, "r²SCAN": 33.1, "PBEsol": 35.8, "LDA": 32.1, "HSE06": 30.9}], "agreement": {"margin": 0.5, "all methods": {"on_each_member's_sign": {"agree": 4, "disagree": 0}, "on_each_pair's_order": {"agree": 3, "disagree": 3}}, "r²SCAN against r²SCAN+rVV10": {"on_each_member's_sign": {"agree": 4, "disagree": 0}, "on_each_pair's_order": {"agree": 5, "disagree": 1}, "mean_difference": -5.55, "mean_absolute_difference_as_percent_of_the_mean_size": 28.6, "mean_absolute_difference_in_changes_between_members_as_percent_of_their_mean_size": 150.9}, "PBEsol against r²SCAN+rVV10": {"on_each_member's_sign": {"agree": 4, "disagree": 0}, "on_each_pair's_order": {"agree": 6, "disagree": 0}, "mean_difference": 2.32, "mean_absolute_difference_as_percent_of_the_mean_size": 4.7, "mean_absolute_difference_in_changes_between_members_as_percent_of_their_mean_size": 9.5}, "LDA against r²SCAN+rVV10": {"on_each_member's_sign": {"agree": 4, "disagree": 0}, "on_each_pair's_order": {"agree": 6, "disagree": 0}, "mean_difference": -9.5, "mean_absolute_difference_as_percent_of_the_mean_size": 19.3, "mean_absolute_difference_in_changes_between_members_as_percent_of_their_mean_size": 51.4}, "HSE06 against r²SCAN+rVV10": {"on_each_member's_sign": {"agree": 4, "disagree": 0}, "on_each_pair's_order": {"agree": 4, "disagree": 2}, "mean_difference": -7.58, "mean_absolute_difference_as_percent_of_the_mean_size": 18.1, "mean_absolute_difference_in_changes_between_members_as_percent_of_their_mean_size": 107.4}}}, {"quantity": "the monoclinic phase's mean static permittivity", "methods_and_checks": ["DFT, for one domain at 0 K, from structures that the learned potential PET-MAD proposed. Each functional has its own relaxations. Against measurements, the static permittivity of stress-free cells in r²SCAN+rVV10 had errors of −31 to +145% (8 values) in HfO2 and its alloys and −11 to +27% (6 values) in ZrO2 and its alloys."], "members": [{"member": "n = 0 (Hf16Zr16O64)", "r²SCAN+rVV10": 18.5, "r²SCAN": 18.8, "PBEsol": 19.4, "LDA": 18.5, "HSE06": 18.1}, {"member": "n = 1 (Zr16Hf15AlO63F)", "r²SCAN+rVV10": 18.2, "r²SCAN": 18.6, "PBEsol": 19.1, "LDA": 18.2, "HSE06": 17.8}, {"member": "n = 2 (Hf15Zr15Al2O62F2)", "r²SCAN+rVV10": 18.1, "r²SCAN": 18.5, "PBEsol": 19.0, "LDA": 18.0, "HSE06": 17.9}, {"member": "n = 4 (Hf14Zr14Al4O60F4)", "r²SCAN+rVV10": 17.6, "r²SCAN": 18.0, "PBEsol": 18.5, "LDA": 17.5, "HSE06": 17.7}], "agreement": {"margin": 0.2, "all methods": {"on_each_member's_sign": {"agree": 4, "disagree": 0}, "on_each_pair's_order": {"agree": 1, "disagree": 0, "too_close_to_tell": 5}}, "r²SCAN against r²SCAN+rVV10": {"on_each_member's_sign": {"agree": 4, "disagree": 0}, "on_each_pair's_order": {"agree": 4, "disagree": 0, "too_close_to_tell": 2}, "mean_difference": 0.375, "mean_absolute_difference_as_percent_of_the_mean_size": 2.1, "mean_absolute_difference_in_changes_between_members_as_percent_of_their_mean_size": 10.7}, "PBEsol against r²SCAN+rVV10": {"on_each_member's_sign": {"agree": 4, "disagree": 0}, "on_each_pair's_order": {"agree": 5, "disagree": 0, "too_close_to_tell": 1}, "mean_difference": 0.9, "mean_absolute_difference_as_percent_of_the_mean_size": 5.0, "mean_absolute_difference_in_changes_between_members_as_percent_of_their_mean_size": 0.0}, "LDA against r²SCAN+rVV10": {"on_each_member's_sign": {"agree": 4, "disagree": 0}, "on_each_pair's_order": {"agree": 5, "disagree": 0, "too_close_to_tell": 1}, "mean_difference": -0.05, "mean_absolute_difference_as_percent_of_the_mean_size": 0.3, "mean_absolute_difference_in_changes_between_members_as_percent_of_their_mean_size": 14.3}, "HSE06 against r²SCAN+rVV10": {"on_each_member's_sign": {"agree": 4, "disagree": 0}, "on_each_pair's_order": {"agree": 2, "disagree": 0, "too_close_to_tell": 4}, "mean_difference": -0.225, "mean_absolute_difference_as_percent_of_the_mean_size": 1.5, "mean_absolute_difference_in_changes_between_members_as_percent_of_their_mean_size": 60.7}}}]}